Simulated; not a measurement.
{"material": "amorphous Ta₀.₆Ge₀.₄O₂.₃ on 4H-SiC", "family": "amorphous insulators on GaN and silicon carbide", "design": {"channel": "4H-SiC", "host": "Ta", "guest": "Ge", "share": 0.4, "nitrogen": 0}, "what": "one periodic stack of amorphous Ta₀.₆Ge₀.₄O₂.₃ and 4H-SiC(0001), with two interfaces", "formula": "Ta18C120Ge12H24O81Si120", "method": "Quenched from the melt with the learned potential PET-MAD, and partly relaxed in r²SCAN with the channel's inner planes held. The barriers use this stack's line-up, HSE06 edges for the channel, and dielectric-dependent PBE0 edges for the vibrating glass. The channel is two mirrored halves, whose backs are capped with hydrogen and face each other across a gap.", "check_against_measurements": {"summary": "Barriers for holes were compared with 18 photoemission values from three groups, mostly of simple oxides on GaN. A change of insulator within one group's values was 0.63 eV off, against 1.03 eV for predicting no change, but among the metal oxides alone it was hardly better than predicting no change. Barriers for electrons failed the same check (1.6 eV off, no better than no change), and oxynitrides, the interface's own dipole and the other properties are unchecked.", "properties": {"barrier for holes": {"bar": "missed, with an error in a change of 0.63 eV, where 0.5 was allowed and predicting no change gives 1.03", "least_change_taken_as_resolved": "0.65 eV"}}, "failed": {"barrier for electrons": "an error in a change of 1.63 eV, against a bar of 0.50 and 1.60 for predicting no change"}}, "known_limit": "Against 12 measured cases on GaN and SiC, ten of this method's conduction edges were within about 0.8 eV, as often high as low. MgO's was about 3 eV too low, and that of an oxide of Al and Ti 1.5 eV too high. So a change in the barrier for electrons between insulators was no better than predicting none.", "caveats": ["By our own rule, a cell is partly crystallised if its cations' strongest Bragg peak is over half a perfect crystal's. Glassy ones have 0.15 to 0.4 of it, and some lie between.", "The hybrid's gaps of these glasses can miss those of real films by about 2 eV either way. Silica's is 9.9 eV against a measured 8.9 (Afanas'ev and Stesmans, 2000), and MgO's barriers on GaN are 2.3 eV for holes and 0.1 for electrons, against a measured 1.2 and 2.8 (Supardan and colleagues, 2019)."], "quench_ps": 14.1, "partly_crystallised": false, "strongest_bragg_peak_of_the_cations": 0.315, "barriers_ev": {"electrons": 0.536, "holes": 2.585}, "r2scan_gap_at_one_k_point_ev": 2.597, "largest_force_left_ev_angstrom": 0.076, "structure_from_learned_potential": {"lattice_angstrom": [[9.228, 5.328, 0.0], [-9.228, 5.328, 0.0], [0.0, 0.0, 45.356]], "sites_fractional": [["Si", 0.002, 0.5022, 0.6029], ["Si", 0.1659, 0.8356, 0.6047], ["Si", 0.9975, 0.9969, 0.6037], ["Si", 0.1688, 0.3334, 0.6045], ["Si", 0.336, 0.6678, 0.6041], ["Si", 0.3349, 0.163, 0.6047], ["Si", 0.4971, 0.497, 0.6043], ["Si", 0.6624, 0.8349, 0.6049], ["Si", 0.4993, 0.9989, 0.6035], ["Si", 0.6692, 0.3347, 0.6035], ["Si", 0.8352, 0.6661, 0.6038], ["Si", 0.8438, 0.1718, 0.6064], ["C", 0.1689, 0.6697, 0.5909], ["C", 0.3332, 0.9986, 0.5898], ["C", 0.1671, 0.1652, 0.5913], ["C", 0.333, 0.4996, 0.5901], ["C", 0.4989, 0.8337, 0.5893], ["C", 0.5002, 0.3317, 0.5906], ["C", 0.6666, 0.6667, 0.5918], ["C", 0.833, 0.0009, 0.5911], ["C", 0.6709, 0.1668, 0.5919], ["C", 0.8344, 0.501, 0.5893], ["C", 0.9995, 0.8324, 0.5898], ["C", 0.0041, 0.3358, 0.5902], ["Si", 0.1673, 0.6676, 0.549], ["Si", 0.3331, 0.9995, 0.5486], ["Si", 0.1667, 0.1664, 0.5491], ["Si", 0.333, 0.4999, 0.5487], ["Si", 0.4996, 0.8334, 0.5484], ["Si", 0.4998, 0.3328, 0.5489], ["Si", 0.6666, 0.6668, 0.5493], ["Si", 0.8329, 0.0003, 0.5492], ["Si", 0.6678, 0.1665, 0.5494], ["Si", 0.8334, 0.5003, 0.5483], ["Si", 0.9998, 0.833, 0.5485], ["Si", 0.0006, 0.3335, 0.5488], ["C", 0.1667, 0.5, 0.5349], ["C", 0.3333, 0.8333, 0.5349], ["C", 0.1667, 1.0, 0.5349], ["C", 0.3333, 0.3333, 0.5349], ["C", 0.5, 0.6667, 0.5349], ["C", 0.5, 0.1667, 0.5349], ["C", 0.6667, 0.5, 0.5349], ["C", 0.8333, 0.8333, 0.5349], ["C", 0.6667, 1.0, 0.5349], ["C", 0.8333, 0.3333, 0.5349], ["C", 0.0, 0.6667, 0.5349], ["C", 0.0, 0.1667, 0.5349], ["Si", 0.1667, 0.5, 0.4932], ["Si", 0.3333, 0.8333, 0.4932], ["Si", 0.1667, 1.0, 0.4932], ["Si", 0.3333, 0.3333, 0.4932], ["Si", 0.5, 0.6667, 0.4932], ["Si", 0.5, 0.1667, 0.4932], ["Si", 0.6667, 0.5, 0.4932], ["Si", 0.8333, 0.8333, 0.4932], ["Si", 0.6667, 1.0, 0.4932], ["Si", 0.8333, 0.3333, 0.4932], ["Si", 0.0, 0.6667, 0.4932], ["Si", 0.0, 0.1667, 0.4932], ["C", 0.1667, 0.6667, 0.4793], ["C", 0.3333, 0.0, 0.4793], ["C", 0.1667, 0.1667, 0.4793], ["C", 0.3333, 0.5, 0.4793], ["C", 0.5, 0.8333, 0.4793], ["C", 0.5, 0.3333, 0.4793], ["C", 0.6667, 0.6667, 0.4793], ["C", 0.8333, 0.0, 0.4793], ["C", 0.6667, 0.1667, 0.4793], ["C", 0.8333, 0.5, 0.4793], ["C", 0.0, 0.8333, 0.4793], ["C", 0.0, 0.3333, 0.4793], ["Si", 0.1667, 0.6667, 0.4377], ["Si", 0.3333, 0.0, 0.4377], ["Si", 0.1667, 0.1667, 0.4377], ["Si", 0.3333, 0.5, 0.4377], ["Si", 0.5, 0.8333, 0.4377], ["Si", 0.5, 0.3333, 0.4377], ["Si", 0.6667, 0.6667, 0.4377], ["Si", 0.8333, 0.0, 0.4377], ["Si", 0.6667, 0.1667, 0.4377], ["Si", 0.8333, 0.5, 0.4377], ["Si", 0.0, 0.8333, 0.4377], ["Si", 0.0, 0.3333, 0.4377], ["C", 1.0, 0.5, 0.4239], ["C", 0.1667, 0.8333, 0.4239], ["C", 0.0, 0.0, 0.4239], ["C", 0.1667, 0.3333, 0.4239], ["C", 0.3333, 0.6667, 0.4239], ["C", 0.3333, 0.1667, 0.4239], ["C", 0.5, 0.5, 0.4239], ["C", 0.6667, 0.8333, 0.4239], ["C", 0.5, 1.0, 0.4239], ["C", 0.6667, 0.3333, 0.4239], ["C", 0.8333, 0.6667, 0.4239], ["C", 0.8333, 0.1667, 0.4239], ["Si", 1.0, 0.5, 0.3822], ["Si", 0.1667, 0.8333, 0.3822], ["Si", 0.0, 0.0, 0.3822], ["Si", 0.1667, 0.3333, 0.3822], ["Si", 0.3333, 0.6667, 0.3822], ["Si", 0.3333, 0.1667, 0.3822], ["Si", 0.5, 0.5, 0.3822], ["Si", 0.6667, 0.8333, 0.3822], ["Si", 0.5, 1.0, 0.3822], ["Si", 0.6667, 0.3333, 0.3822], ["Si", 0.8333, 0.6667, 0.3822], ["Si", 0.8333, 0.1667, 0.3822], ["C", 0.1667, 0.6667, 0.3682], ["C", 0.3333, 0.0, 0.3682], ["C", 0.1667, 0.1667, 0.3682], ["C", 0.3333, 0.5, 0.3682], ["C", 0.5, 0.8333, 0.3682], ["C", 0.5, 0.3333, 0.3682], ["C", 0.6667, 0.6667, 0.3682], ["C", 0.8333, 0.0, 0.3682], ["C", 0.6667, 0.1667, 0.3682], ["C", 0.8333, 0.5, 0.3682], ["C", 0.0, 0.8333, 0.3682], ["C", 0.0, 0.3333, 0.3682], ["H", 0.1667, 0.6667, 0.3447], ["H", 0.3333, 0.0, 0.3447], ["H", 0.1667, 0.1667, 0.3447], ["H", 0.3333, 0.5, 0.3447], ["H", 0.5, 0.8333, 0.3447], ["H", 0.5, 0.3333, 0.3447], ["H", 0.6667, 0.6667, 0.3447], ["H", 0.8333, 0.0, 0.3447], ["H", 0.6667, 0.1667, 0.3447], ["H", 0.8333, 0.5, 0.3447], ["H", 0.0, 0.8333, 0.3447], ["H", 0.0, 0.3333, 0.3447], ["Si", 0.9976, 0.4989, 0.9995], ["Si", 0.1659, 0.8323, 0.0002], ["Si", 0.9996, 1.0, 0.0001], ["Si", 0.1696, 0.3335, 0.9992], ["Si", 0.3378, 0.6688, 0.9998], ["Si", 0.3339, 0.1719, 0.0017], ["Si", 0.5001, 0.5003, 0.9999], ["Si", 0.6689, 0.8354, 0.9996], ["Si", 0.4959, 0.0032, 0.998], ["Si", 0.6679, 0.3351, 0.0005], ["Si", 0.8372, 0.6675, 0.0004], ["Si", 0.8325, 0.1687, 0.9996], ["C", 0.1674, 0.6653, 0.0131], ["C", 0.3314, 0.0009, 0.0134], ["C", 0.1647, 0.1667, 0.0144], ["C", 0.3342, 0.5009, 0.014], ["C", 0.5022, 0.8384, 0.013], ["C", 0.5029, 0.3368, 0.0146], ["C", 0.6682, 0.6677, 0.0133], ["C", 0.8333, 0.0021, 0.0135], ["C", 0.6645, 0.1659, 0.0135], ["C", 0.8344, 0.5007, 0.0146], ["C", 0.0017, 0.8347, 0.0144], ["C", 0.0014, 0.3342, 0.0128], ["Si", 0.1666, 0.666, 0.0551], ["Si", 0.333, 0.9999, 0.0553], ["Si", 0.1659, 0.1666, 0.0556], ["Si", 0.3333, 0.5, 0.0554], ["Si", 0.5007, 0.8347, 0.055], ["Si", 0.5009, 0.3344, 0.0558], ["Si", 0.6667, 0.6666, 0.0552], ["Si", 0.8331, 0.0004, 0.0553], ["Si", 0.6659, 0.1659, 0.0552], ["Si", 0.8335, 0.5001, 0.0557], ["Si", 0.0005, 0.8337, 0.0556], ["Si", 0.0004, 0.3336, 0.055], ["C", 0.1667, 0.5, 0.0693], ["C", 0.3333, 0.8333, 0.0693], ["C", 0.1667, 1.0, 0.0693], ["C", 0.3333, 0.3333, 0.0693], ["C", 0.5, 0.6667, 0.0693], ["C", 0.5, 0.1667, 0.0693], ["C", 0.6667, 0.5, 0.0693], ["C", 0.8333, 0.8333, 0.0693], ["C", 0.6667, 1.0, 0.0693], ["C", 0.8333, 0.3333, 0.0693], ["C", 0.0, 0.6667, 0.0693], ["C", 0.0, 0.1667, 0.0693], ["Si", 0.1667, 0.5, 0.111], ["Si", 0.3333, 0.8333, 0.111], ["Si", 0.1667, 1.0, 0.111], ["Si", 0.3333, 0.3333, 0.111], ["Si", 0.5, 0.6667, 0.111], ["Si", 0.5, 0.1667, 0.111], ["Si", 0.6667, 0.5, 0.111], ["Si", 0.8333, 0.8333, 0.111], ["Si", 0.6667, 1.0, 0.111], ["Si", 0.8333, 0.3333, 0.111], ["Si", 0.0, 0.6667, 0.111], ["Si", 0.0, 0.1667, 0.111], ["C", 0.1667, 0.6667, 0.1249], ["C", 0.3333, 0.0, 0.1249], ["C", 0.1667, 0.1667, 0.1249], ["C", 0.3333, 0.5, 0.1249], ["C", 0.5, 0.8333, 0.1249], ["C", 0.5, 0.3333, 0.1249], ["C", 0.6667, 0.6667, 0.1249], ["C", 0.8333, 0.0, 0.1249], ["C", 0.6667, 0.1667, 0.1249], ["C", 0.8333, 0.5, 0.1249], ["C", 0.0, 0.8333, 0.1249], ["C", 0.0, 0.3333, 0.1249], ["Si", 0.1667, 0.6667, 0.1666], ["Si", 0.3333, 0.0, 0.1666], ["Si", 0.1667, 0.1667, 0.1666], ["Si", 0.3333, 0.5, 0.1666], ["Si", 0.5, 0.8333, 0.1666], ["Si", 0.5, 0.3333, 0.1666], ["Si", 0.6667, 0.6667, 0.1666], ["Si", 0.8333, 0.0, 0.1666], ["Si", 0.6667, 0.1667, 0.1666], ["Si", 0.8333, 0.5, 0.1666], ["Si", 0.0, 0.8333, 0.1666], ["Si", 0.0, 0.3333, 0.1666], ["C", 1.0, 0.5, 0.1803], ["C", 0.1667, 0.8333, 0.1803], ["C", 0.0, 0.0, 0.1803], ["C", 0.1667, 0.3333, 0.1803], ["C", 0.3333, 0.6667, 0.1803], ["C", 0.3333, 0.1667, 0.1803], ["C", 0.5, 0.5, 0.1803], ["C", 0.6667, 0.8333, 0.1803], ["C", 0.5, 1.0, 0.1803], ["C", 0.6667, 0.3333, 0.1803], ["C", 0.8333, 0.6667, 0.1803], ["C", 0.8333, 0.1667, 0.1803], ["Si", 1.0, 0.5, 0.2221], ["Si", 0.1667, 0.8333, 0.2221], ["Si", 0.0, 0.0, 0.2221], ["Si", 0.1667, 0.3333, 0.2221], ["Si", 0.3333, 0.6667, 0.2221], ["Si", 0.3333, 0.1667, 0.2221], ["Si", 0.5, 0.5, 0.2221], ["Si", 0.6667, 0.8333, 0.2221], ["Si", 0.5, 1.0, 0.2221], ["Si", 0.6667, 0.3333, 0.2221], ["Si", 0.8333, 0.6667, 0.2221], ["Si", 0.8333, 0.1667, 0.2221], ["C", 0.1667, 0.6667, 0.236], ["C", 0.3333, 0.0, 0.236], ["C", 0.1667, 0.1667, 0.236], ["C", 0.3333, 0.5, 0.236], ["C", 0.5, 0.8333, 0.236], ["C", 0.5, 0.3333, 0.236], ["C", 0.6667, 0.6667, 0.236], ["C", 0.8333, 0.0, 0.236], ["C", 0.6667, 0.1667, 0.236], ["C", 0.8333, 0.5, 0.236], ["C", 0.0, 0.8333, 0.236], ["C", 0.0, 0.3333, 0.236], ["H", 0.1667, 0.6667, 0.2596], ["H", 0.3333, 0.0, 0.2596], ["H", 0.1667, 0.1667, 0.2596], ["H", 0.3333, 0.5, 0.2596], ["H", 0.5, 0.8333, 0.2596], ["H", 0.5, 0.3333, 0.2596], ["H", 0.6667, 0.6667, 0.2596], ["H", 0.8333, 0.0, 0.2596], ["H", 0.6667, 0.1667, 0.2596], ["H", 0.8333, 0.5, 0.2596], ["H", 0.0, 0.8333, 0.2596], ["H", 0.0, 0.3333, 0.2596], ["O", 0.4774, 0.0039, 0.9619], ["O", 0.6178, 0.7364, 0.7966], ["O", 0.53, 0.8041, 0.9058], ["Ge", 0.1002, 0.9503, 0.7619], ["Ta", 0.3762, 0.504, 0.7617], ["Ta", 0.9789, 0.8422, 0.668], ["O", 0.6632, 0.6249, 0.727], ["O", 0.4362, 0.0808, 0.8062], ["Ge", 0.4478, 0.8517, 0.8783], ["Ge", 0.4321, 0.0289, 0.7696], ["Ta", 0.3546, 0.4782, 0.672], ["O", 0.7201, 0.0488, 0.7988], ["O", 0.3642, 0.6804, 0.9642], ["O", 0.6325, 0.1709, 0.9158], ["O", 0.6881, 0.3509, 0.6393], ["O", 0.1948, 0.2362, 0.9051], ["O", 0.3525, 0.5073, 0.9181], ["O", 0.3504, 0.6698, 0.6402], ["O", 0.3409, 0.3521, 0.8505], ["Ta", 0.5389, 0.3256, 0.7236], ["Ta", 0.6877, 0.5231, 0.8938], ["O", 0.7869, 0.5873, 0.8139], ["O", 0.9492, 0.6548, 0.6913], ["Ge", 0.049, 0.2214, 0.7338], ["Ge", 0.0314, 0.0396, 0.826], ["Ge", 0.0126, 0.302, 0.6694], ["O", 0.8783, 0.1885, 0.6419], ["O", 0.1567, 0.8111, 0.964], ["O", 0.9604, 0.7789, 0.751], ["O", 0.8303, 0.1849, 0.9635], ["O", 0.6843, 0.4182, 0.8603], ["O", 0.729, 0.2542, 0.8269], ["Ta", 0.3071, 0.199, 0.876], ["Ta", 0.8509, 0.8667, 0.9338], ["Ge", 0.4493, 0.0572, 0.9265], ["O", 0.1739, 0.3351, 0.6412], ["O", 0.3389, 0.7021, 0.8563], ["O", 0.834, 0.8335, 0.6935], ["Ta", 0.838, 0.4713, 0.666], ["O", 0.984, 0.9901, 0.9644], ["Ge", 0.0475, 0.4864, 0.8836], ["O", 0.8589, 0.6759, 0.9648], ["O", 0.4938, 0.3862, 0.9037], ["O", 0.1567, 0.8489, 0.6409], ["O", 0.7482, 0.4467, 0.747], ["O", 0.9671, 0.5475, 0.8582], ["O", 0.9809, 0.8074, 0.9164], ["O", 0.9333, 0.3372, 0.9057], ["O", 0.7889, 0.694, 0.8693], ["O", 0.1001, 0.9706, 0.7999], ["O", 0.3597, 0.9133, 0.9015], ["Ta", 0.7235, 0.7074, 0.8314], ["O", 0.0928, 0.0962, 0.7472], ["O", 0.1184, 0.6283, 0.9097], ["O", 0.3181, 0.5158, 0.8015], ["O", 0.1493, 0.9582, 0.6896], ["O", 0.3585, 0.8571, 0.6837], ["O", 0.0229, 0.1972, 0.8157], ["O", 0.8193, 0.5, 0.9186], ["Ta", 0.7994, 0.3036, 0.9365], ["O", 0.3413, 0.1972, 0.9668], ["O", 0.9785, 0.4947, 0.9629], ["O", 0.1376, 0.0605, 0.8564], ["O", 0.3399, 0.1442, 0.6402], ["O", 0.6424, 0.841, 0.64], ["Ge", 0.5484, 0.1184, 0.8369], ["O", 0.4481, 0.1627, 0.6968], ["O", 0.1496, 0.4323, 0.8629], ["O", 0.4698, 0.6749, 0.7418], ["Ta", 0.3317, 0.009, 0.6708], ["O", 0.1745, 0.4517, 0.6857], ["O", 0.9987, 0.1752, 0.6974], ["O", 0.4478, 0.1548, 0.8618], ["O", 0.8512, 0.9868, 0.9084], ["O", 0.2611, 0.9559, 0.7532], ["Ta", 0.0148, 0.677, 0.9373], ["O", 0.8886, 0.3536, 0.6862], ["O", 0.4033, 0.3834, 0.6999], ["O", 0.6877, 0.4418, 0.6946], ["O", 0.6266, 0.9337, 0.6914], ["O", 0.4672, 0.8851, 0.77], ["O", 0.7327, 0.9164, 0.7469], ["O", 0.5372, 0.622, 0.8501], ["O", 0.4825, 0.985, 0.6399], ["Ta", 0.4944, 0.6697, 0.9358], ["O", 0.4854, 0.6701, 0.6851], ["O", 0.6731, 0.6704, 0.9209], ["O", 0.1996, 0.3926, 0.7436], ["O", 0.9855, 0.9745, 0.6398], ["Ge", 0.4918, 0.8327, 0.6621], ["O", 0.3414, 0.1333, 0.9171], ["O", 0.6774, 0.334, 0.9648], ["Ta", 0.8304, 0.6183, 0.7278], ["Ge", 0.6278, 0.8863, 0.779], ["O", 0.5442, 0.1831, 0.7489], ["O", 0.4889, 0.4983, 0.9636], ["Ta", 0.3243, 0.3184, 0.9365], ["O", 0.8512, 0.9089, 0.8305], ["O", 0.9938, 0.5017, 0.6388], ["O", 0.9246, 0.2348, 0.7578], ["O", 0.9395, 0.4319, 0.8043], ["O", 0.8525, 0.6654, 0.6408], ["O", 0.5672, 0.9793, 0.8528], ["O", 0.674, 0.8276, 0.9632], ["Ge", 0.8256, 0.4586, 0.8325], ["Ta", 0.6527, 0.8015, 0.7131], ["O", 0.4566, 0.3857, 0.757], ["Ta", 0.3324, 0.5256, 0.8432], ["Ta", 0.8861, 0.2368, 0.7978], ["O", 0.1874, 0.3308, 0.9634], ["O", 0.4754, 0.4813, 0.6398]]}, "structure_after_r2scan": {"lattice_angstrom": [[9.228, 5.328, 0.0], [-9.228, 5.328, 0.0], [0.0, 0.0, 45.356]], "sites_fractional": [["Si", 0.0016, 0.5012, 0.6028], ["Si", 0.1656, 0.8347, 0.6046], ["Si", 0.9971, 0.9961, 0.6036], ["Si", 0.1684, 0.3328, 0.6043], ["Si", 0.3355, 0.6668, 0.6041], ["Si", 0.3351, 0.1625, 0.6047], ["Si", 0.4967, 0.4964, 0.6043], ["Si", 0.6623, 0.8349, 0.6049], ["Si", 0.4987, 0.9984, 0.6034], ["Si", 0.6688, 0.3343, 0.6034], ["Si", 0.8348, 0.6654, 0.6037], ["Si", 0.843, 0.1706, 0.6061], ["C", 0.1685, 0.6687, 0.5911], ["C", 0.333, 0.9982, 0.5898], ["C", 0.167, 0.1645, 0.5915], ["C", 0.3328, 0.4991, 0.5901], ["C", 0.4986, 0.8333, 0.5894], ["C", 0.5001, 0.3315, 0.5907], ["C", 0.6663, 0.6664, 0.592], ["C", 0.8328, 0.0001, 0.5911], ["C", 0.6703, 0.1662, 0.592], ["C", 0.8342, 0.5003, 0.5894], ["C", 0.9993, 0.8318, 0.5898], ["C", 0.0036, 0.3351, 0.5902], ["Si", 0.1673, 0.6674, 0.549], ["Si", 0.3329, 0.9993, 0.5486], ["Si", 0.1668, 0.1662, 0.5491], ["Si", 0.3329, 0.4998, 0.5487], ["Si", 0.4995, 0.8332, 0.5485], ["Si", 0.4998, 0.3328, 0.5489], ["Si", 0.6666, 0.6667, 0.5493], ["Si", 0.8329, 0.0001, 0.5492], ["Si", 0.6677, 0.1663, 0.5493], ["Si", 0.8334, 0.5002, 0.5483], ["Si", 0.9999, 0.8329, 0.5485], ["Si", 0.0006, 0.3334, 0.5487], ["C", 0.1667, 0.5, 0.5349], ["C", 0.3333, 0.8333, 0.5349], ["C", 0.1667, 1.0, 0.5349], ["C", 0.3333, 0.3333, 0.5349], ["C", 0.5, 0.6667, 0.5349], ["C", 0.5, 0.1667, 0.5349], ["C", 0.6667, 0.5, 0.5349], ["C", 0.8333, 0.8333, 0.5349], ["C", 0.6667, 1.0, 0.5349], ["C", 0.8333, 0.3333, 0.5349], ["C", 0.0, 0.6667, 0.5349], ["C", 0.0, 0.1667, 0.5349], ["Si", 0.1667, 0.5, 0.4932], ["Si", 0.3333, 0.8333, 0.4932], ["Si", 0.1667, 1.0, 0.4932], ["Si", 0.3333, 0.3333, 0.4932], ["Si", 0.5, 0.6667, 0.4932], ["Si", 0.5, 0.1667, 0.4932], ["Si", 0.6667, 0.5, 0.4932], ["Si", 0.8333, 0.8333, 0.4932], ["Si", 0.6667, 1.0, 0.4932], ["Si", 0.8333, 0.3333, 0.4932], ["Si", 0.0, 0.6667, 0.4932], ["Si", 0.0, 0.1667, 0.4932], ["C", 0.1667, 0.6667, 0.4793], ["C", 0.3333, 0.0, 0.4793], ["C", 0.1667, 0.1667, 0.4793], ["C", 0.3333, 0.5, 0.4793], ["C", 0.5, 0.8333, 0.4793], ["C", 0.5, 0.3333, 0.4793], ["C", 0.6667, 0.6667, 0.4793], ["C", 0.8333, 0.0, 0.4793], ["C", 0.6667, 0.1667, 0.4793], ["C", 0.8333, 0.5, 0.4793], ["C", 0.0, 0.8333, 0.4793], ["C", 0.0, 0.3333, 0.4793], ["Si", 0.1667, 0.6667, 0.4377], ["Si", 0.3333, 0.0, 0.4377], ["Si", 0.1667, 0.1667, 0.4377], ["Si", 0.3333, 0.5, 0.4377], ["Si", 0.5, 0.8333, 0.4377], ["Si", 0.5, 0.3333, 0.4377], ["Si", 0.6667, 0.6667, 0.4377], ["Si", 0.8333, 0.0, 0.4377], ["Si", 0.6667, 0.1667, 0.4377], ["Si", 0.8333, 0.5, 0.4377], ["Si", 0.0, 0.8333, 0.4377], ["Si", 0.0, 0.3333, 0.4377], ["C", 1.0, 0.5, 0.4239], ["C", 0.1667, 0.8333, 0.4239], ["C", 0.0, 0.0, 0.4239], ["C", 0.1667, 0.3333, 0.4239], ["C", 0.3333, 0.6667, 0.4239], ["C", 0.3333, 0.1667, 0.4239], ["C", 0.5, 0.5, 0.4239], ["C", 0.6667, 0.8333, 0.4239], ["C", 0.5, 1.0, 0.4239], ["C", 0.6667, 0.3333, 0.4239], ["C", 0.8333, 0.6667, 0.4239], ["C", 0.8333, 0.1667, 0.4239], ["Si", 1.0, 0.5, 0.3822], ["Si", 0.1667, 0.8333, 0.3822], ["Si", 0.0, 0.0, 0.3822], ["Si", 0.1667, 0.3333, 0.3822], ["Si", 0.3333, 0.6667, 0.3822], ["Si", 0.3333, 0.1667, 0.3822], ["Si", 0.5, 0.5, 0.3822], ["Si", 0.6667, 0.8333, 0.3822], ["Si", 0.5, 1.0, 0.3822], ["Si", 0.6667, 0.3333, 0.3822], ["Si", 0.8333, 0.6667, 0.3822], ["Si", 0.8333, 0.1667, 0.3822], ["C", 0.1667, 0.6667, 0.3682], ["C", 0.3333, 0.0, 0.3682], ["C", 0.1667, 0.1667, 0.3682], ["C", 0.3333, 0.5, 0.3682], ["C", 0.5, 0.8333, 0.3682], ["C", 0.5, 0.3333, 0.3682], ["C", 0.6667, 0.6667, 0.3682], ["C", 0.8333, 0.0, 0.3682], ["C", 0.6667, 0.1667, 0.3682], ["C", 0.8333, 0.5, 0.3682], ["C", 0.0, 0.8333, 0.3682], ["C", 0.0, 0.3333, 0.3682], ["H", 0.1667, 0.6667, 0.3447], ["H", 0.3333, 0.0, 0.3447], ["H", 0.1667, 0.1667, 0.3447], ["H", 0.3333, 0.5, 0.3447], ["H", 0.5, 0.8333, 0.3447], ["H", 0.5, 0.3333, 0.3447], ["H", 0.6667, 0.6667, 0.3447], ["H", 0.8333, 0.0, 0.3447], ["H", 0.6667, 0.1667, 0.3447], ["H", 0.8333, 0.5, 0.3447], ["H", 0.0, 0.8333, 0.3447], ["H", 0.0, 0.3333, 0.3447], ["Si", 0.9957, 0.4975, 0.9995], ["Si", 0.1644, 0.831, 0.0002], ["Si", 0.9983, 0.9989, 0.0001], ["Si", 0.1681, 0.3325, 0.9996], ["Si", 0.3362, 0.6677, 0.0], ["Si", 0.3326, 0.1704, 0.0018], ["Si", 0.4984, 0.4989, 0.0002], ["Si", 0.6672, 0.8336, 0.9998], ["Si", 0.4943, 0.0016, 0.9983], ["Si", 0.6659, 0.334, 0.0009], ["Si", 0.8354, 0.6664, 0.0005], ["Si", 0.8306, 0.1671, 0.9999], ["C", 0.1661, 0.6643, 0.0129], ["C", 0.33, 0.9998, 0.0133], ["C", 0.1636, 0.1655, 0.0143], ["C", 0.3327, 0.5, 0.0141], ["C", 0.501, 0.8372, 0.0129], ["C", 0.5011, 0.3353, 0.0146], ["C", 0.6667, 0.6664, 0.0133], ["C", 0.8319, 0.001, 0.0133], ["C", 0.6631, 0.1648, 0.0135], ["C", 0.8328, 0.4997, 0.0145], ["C", 0.0004, 0.8338, 0.0143], ["C", 0.0, 0.3329, 0.0127], ["Si", 0.1663, 0.6657, 0.0551], ["Si", 0.3326, 0.9997, 0.0553], ["Si", 0.1657, 0.1662, 0.0556], ["Si", 0.333, 0.4998, 0.0554], ["Si", 0.5006, 0.8346, 0.055], ["Si", 0.5006, 0.3342, 0.0558], ["Si", 0.6665, 0.6662, 0.0552], ["Si", 0.8328, 0.0002, 0.0553], ["Si", 0.6655, 0.1656, 0.0552], ["Si", 0.8333, 0.5, 0.0557], ["Si", 0.0004, 0.8336, 0.0556], ["Si", 0.0002, 0.3334, 0.055], ["C", 0.1667, 0.5, 0.0693], ["C", 0.3333, 0.8333, 0.0693], ["C", 0.1667, 1.0, 0.0693], ["C", 0.3333, 0.3333, 0.0693], ["C", 0.5, 0.6667, 0.0693], ["C", 0.5, 0.1667, 0.0693], ["C", 0.6667, 0.5, 0.0693], ["C", 0.8333, 0.8333, 0.0693], ["C", 0.6667, 1.0, 0.0693], ["C", 0.8333, 0.3333, 0.0693], ["C", 0.0, 0.6667, 0.0693], ["C", 0.0, 0.1667, 0.0693], ["Si", 0.1667, 0.5, 0.111], ["Si", 0.3333, 0.8333, 0.111], ["Si", 0.1667, 1.0, 0.111], ["Si", 0.3333, 0.3333, 0.111], ["Si", 0.5, 0.6667, 0.111], ["Si", 0.5, 0.1667, 0.111], ["Si", 0.6667, 0.5, 0.111], ["Si", 0.8333, 0.8333, 0.111], ["Si", 0.6667, 1.0, 0.111], ["Si", 0.8333, 0.3333, 0.111], ["Si", 0.0, 0.6667, 0.111], ["Si", 0.0, 0.1667, 0.111], ["C", 0.1667, 0.6667, 0.1249], ["C", 0.3333, 0.0, 0.1249], ["C", 0.1667, 0.1667, 0.1249], ["C", 0.3333, 0.5, 0.1249], ["C", 0.5, 0.8333, 0.1249], ["C", 0.5, 0.3333, 0.1249], ["C", 0.6667, 0.6667, 0.1249], ["C", 0.8333, 0.0, 0.1249], ["C", 0.6667, 0.1667, 0.1249], ["C", 0.8333, 0.5, 0.1249], ["C", 0.0, 0.8333, 0.1249], ["C", 0.0, 0.3333, 0.1249], ["Si", 0.1667, 0.6667, 0.1666], ["Si", 0.3333, 0.0, 0.1666], ["Si", 0.1667, 0.1667, 0.1666], ["Si", 0.3333, 0.5, 0.1666], ["Si", 0.5, 0.8333, 0.1666], ["Si", 0.5, 0.3333, 0.1666], ["Si", 0.6667, 0.6667, 0.1666], ["Si", 0.8333, 0.0, 0.1666], ["Si", 0.6667, 0.1667, 0.1666], ["Si", 0.8333, 0.5, 0.1666], ["Si", 0.0, 0.8333, 0.1666], ["Si", 0.0, 0.3333, 0.1666], ["C", 1.0, 0.5, 0.1803], ["C", 0.1667, 0.8333, 0.1803], ["C", 0.0, 0.0, 0.1803], ["C", 0.1667, 0.3333, 0.1803], ["C", 0.3333, 0.6667, 0.1803], ["C", 0.3333, 0.1667, 0.1803], ["C", 0.5, 0.5, 0.1803], ["C", 0.6667, 0.8333, 0.1803], ["C", 0.5, 1.0, 0.1803], ["C", 0.6667, 0.3333, 0.1803], ["C", 0.8333, 0.6667, 0.1803], ["C", 0.8333, 0.1667, 0.1803], ["Si", 1.0, 0.5, 0.2221], ["Si", 0.1667, 0.8333, 0.2221], ["Si", 0.0, 0.0, 0.2221], ["Si", 0.1667, 0.3333, 0.2221], ["Si", 0.3333, 0.6667, 0.2221], ["Si", 0.3333, 0.1667, 0.2221], ["Si", 0.5, 0.5, 0.2221], ["Si", 0.6667, 0.8333, 0.2221], ["Si", 0.5, 1.0, 0.2221], ["Si", 0.6667, 0.3333, 0.2221], ["Si", 0.8333, 0.6667, 0.2221], ["Si", 0.8333, 0.1667, 0.2221], ["C", 0.1667, 0.6667, 0.236], ["C", 0.3333, 0.0, 0.236], ["C", 0.1667, 0.1667, 0.236], ["C", 0.3333, 0.5, 0.236], ["C", 0.5, 0.8333, 0.236], ["C", 0.5, 0.3333, 0.236], ["C", 0.6667, 0.6667, 0.236], ["C", 0.8333, 0.0, 0.236], ["C", 0.6667, 0.1667, 0.236], ["C", 0.8333, 0.5, 0.236], ["C", 0.0, 0.8333, 0.236], ["C", 0.0, 0.3333, 0.236], ["H", 0.1667, 0.6667, 0.2596], ["H", 0.3333, 0.0, 0.2596], ["H", 0.1667, 0.1667, 0.2596], ["H", 0.3333, 0.5, 0.2596], ["H", 0.5, 0.8333, 0.2596], ["H", 0.5, 0.3333, 0.2596], ["H", 0.6667, 0.6667, 0.2596], ["H", 0.8333, 0.0, 0.2596], ["H", 0.6667, 0.1667, 0.2596], ["H", 0.8333, 0.5, 0.2596], ["H", 0.0, 0.8333, 0.2596], ["H", 0.0, 0.3333, 0.2596], ["O", 0.4734, 0.0003, 0.9621], ["O", 0.5927, 0.7183, 0.7964], ["O", 0.5271, 0.8023, 0.9066], ["Ge", 0.0919, 0.946, 0.7618], ["Ta", 0.371, 0.5032, 0.7629], ["Ta", 0.9777, 0.8405, 0.6679], ["O", 0.6587, 0.617, 0.724], ["O", 0.4174, 0.0577, 0.8065], ["Ge", 0.4374, 0.8417, 0.8794], ["Ge", 0.4189, 0.0182, 0.7693], ["Ta", 0.3533, 0.4779, 0.6718], ["O", 0.7015, 0.0346, 0.7983], ["O", 0.3609, 0.6764, 0.9643], ["O", 0.6237, 0.1669, 0.916], ["O", 0.6867, 0.3509, 0.6393], ["O", 0.1867, 0.2313, 0.906], ["O", 0.3497, 0.505, 0.9177], ["O", 0.3507, 0.6689, 0.6403], ["O", 0.3229, 0.3363, 0.8515], ["Ta", 0.5324, 0.3233, 0.7238], ["Ta", 0.68, 0.5166, 0.8943], ["O", 0.7635, 0.565, 0.8135], ["O", 0.9439, 0.6516, 0.6916], ["Ge", 0.0465, 0.2184, 0.7336], ["Ge", 0.0155, 0.0281, 0.826], ["Ge", 0.0116, 0.2998, 0.669], ["O", 0.878, 0.1864, 0.6417], ["O", 0.154, 0.8089, 0.9637], ["O", 0.9485, 0.7738, 0.7522], ["O", 0.8249, 0.181, 0.9635], ["O", 0.6742, 0.4058, 0.8615], ["O", 0.7091, 0.2402, 0.8263], ["Ta", 0.2861, 0.1815, 0.8766], ["Ta", 0.8483, 0.8634, 0.9343], ["Ge", 0.4413, 0.051, 0.9269], ["O", 0.1729, 0.3356, 0.6412], ["O", 0.33, 0.6903, 0.8579], ["O", 0.8343, 0.8353, 0.6933], ["Ta", 0.8374, 0.4694, 0.6658], ["O", 0.9827, 0.9888, 0.9643], ["Ge", 0.0345, 0.4785, 0.8835], ["O", 0.8558, 0.6746, 0.9647], ["O", 0.4888, 0.3791, 0.9052], ["O", 0.1567, 0.8477, 0.641], ["O", 0.74, 0.4417, 0.7482], ["O", 0.9548, 0.5361, 0.8573], ["O", 0.9764, 0.8028, 0.916], ["O", 0.9211, 0.3298, 0.9056], ["O", 0.7799, 0.6842, 0.8681], ["O", 0.1, 0.9803, 0.7993], ["O", 0.3498, 0.9041, 0.9025], ["Ta", 0.7066, 0.6893, 0.8309], ["O", 0.094, 0.0919, 0.7446], ["O", 0.1092, 0.6222, 0.909], ["O", 0.3023, 0.5039, 0.8026], ["O", 0.1478, 0.9552, 0.6896], ["O", 0.3591, 0.8562, 0.6837], ["O", 0.0022, 0.1839, 0.817], ["O", 0.8134, 0.4961, 0.9187], ["Ta", 0.7913, 0.2982, 0.9371], ["O", 0.3402, 0.1952, 0.9666], ["O", 0.9748, 0.4923, 0.9628], ["O", 0.1144, 0.0441, 0.8574], ["O", 0.3405, 0.1437, 0.6404], ["O", 0.6426, 0.842, 0.6401], ["Ge", 0.531, 0.1041, 0.8371], ["O", 0.4435, 0.1595, 0.6972], ["O", 0.1343, 0.4206, 0.8632], ["O", 0.4692, 0.6708, 0.7418], ["Ta", 0.3301, 0.0066, 0.6706], ["O", 0.1736, 0.4502, 0.6857], ["O", 0.997, 0.1735, 0.6971], ["O", 0.4294, 0.1427, 0.8613], ["O", 0.8465, 0.9825, 0.909], ["O", 0.2467, 0.9391, 0.7535], ["Ta", 0.0112, 0.674, 0.9376], ["O", 0.889, 0.352, 0.6859], ["O", 0.4019, 0.3818, 0.7], ["O", 0.6876, 0.4295, 0.6956], ["O", 0.6265, 0.9328, 0.6918], ["O", 0.459, 0.8787, 0.7669], ["O", 0.7295, 0.9051, 0.7479], ["O", 0.5236, 0.6035, 0.8505], ["O", 0.4812, 0.9833, 0.64], ["Ta", 0.4907, 0.6655, 0.9362], ["O", 0.4841, 0.6698, 0.6852], ["O", 0.6698, 0.6666, 0.9206], ["O", 0.1949, 0.3886, 0.7443], ["O", 0.984, 0.9728, 0.6399], ["Ge", 0.492, 0.8319, 0.662], ["O", 0.3292, 0.1222, 0.9172], ["O", 0.6724, 0.3325, 0.965], ["Ta", 0.8254, 0.6114, 0.7283], ["Ge", 0.6129, 0.872, 0.7782], ["O", 0.5274, 0.1796, 0.7504], ["O", 0.4861, 0.4963, 0.9637], ["Ta", 0.32, 0.3152, 0.9371], ["O", 0.8374, 0.8897, 0.827], ["O", 0.9931, 0.5, 0.6389], ["O", 0.9176, 0.2213, 0.758], ["O", 0.9218, 0.417, 0.8042], ["O", 0.8528, 0.6635, 0.6407], ["O", 0.5544, 0.9695, 0.8537], ["O", 0.6712, 0.8234, 0.9632], ["Ge", 0.809, 0.4428, 0.8325], ["Ta", 0.6522, 0.7994, 0.7129], ["O", 0.4542, 0.3895, 0.7575], ["Ta", 0.3177, 0.5118, 0.8441], ["Ta", 0.8686, 0.2224, 0.7976], ["O", 0.1848, 0.3291, 0.9636], ["O", 0.4747, 0.4811, 0.6399]]}, "definitions": "The barrier for holes is the channel's valence edge less the insulator's, and that for electrons is the insulator's conduction edge less the channel's. By our own rule, the glass's valence edge passes over one filled level for every 20 anions, which in oxides usually puts it 0.2 to 0.7 eV under the highest, and with nitrogen can put it further. Its conduction edge passes over up to as many empty levels that are spread over fewer than ten atoms.", "run_times": ["r²SCAN and HSE06 on the channel's crystal (8 atoms): 8 s on 16 vCPUs (Intel Xeon).", "melt, quench and vibrations of the glass with PET-MAD, 6 runs (99 atoms): 1,919 to 2,270 s each on 4 vCPUs (AMD EPYC).", "r²SCAN relaxation of the glass in the DFT code, 6 runs (99 atoms): 188 to 647 s each on 16 vCPUs (AMD EPYC, Intel Xeon).", "levels of the glass in the DFT code, once with HSE06 and twice with dielectric-dependent PBE0, 6 runs (99 atoms): 262 to 554 s each on 16 vCPUs (AMD EPYC, Intel Xeon).", "melt and quench of the insulator on the channel with PET-MAD, 10 runs (279 atoms): 1,323 to 2,116 s each on 16 vCPUs (AMD EPYC).", "r²SCAN relaxation of the stack in the DFT code, 10 runs (375 atoms): 191 to 733 s each on 16 vCPUs (AMD EPYC, Intel Xeon)."]}